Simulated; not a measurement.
{"formula": "MgZrCr", "space_group": "P4/nmm", "property": "Bader charges", "method": {"name": "r²SCAN, with Bader's analysis of the density", "program": "our DFT code", "known_error": "In our tests on over 100 crystals, our DFT code's and VASP's mean charges of an element differed by 0.01 e in the median, and by about 0.3 e at most, in perchlorates, where our DFT code's match a calculation with all the electrons."}, "notes": ["A Bader charge is not an oxidation state: in a salt it's usually smaller, and in an alloy it also counts how the atoms share the space.", "Our own script averages the atoms' charges, and gives any maximum of the density on a bond between two like atoms of a non-metal or metalloid to those atoms.", "Electrons between the atoms, as in an electride, count as an atom's unless the density has a maximum there.", "The remaining notes are on the crystal's structure and ground state.", "r²SCAN puts the magnetic metals Cr, Fe and Co too low in energy beside many of their compounds, so one that has been made can seem unstable, most of all where that element is among its competing phases.", "r²SCAN can give a metal moments that are too large, or that the real one lacks, and can choose the wrong order.", "r²SCAN's large moments on Cr made several metals' volumes over 5% too large in our tests."], "structure": {"origin_choice": 2, "cell": {"a": 3.035, "c": 12.827}, "sites": [["Mg", "2c", 0.25, 0.25, 0.096], ["Zr", "2c", 0.25, 0.25, 0.7039], ["Cr", "2c", 0.25, 0.25, 0.4471]], "relaxed_in": "r²SCAN", "starting_structure": "a calculated one from the Alexandria database"}, "values": {"mean_charges_e": {"Mg": 0.31, "Zr": 0.14, "Cr": -0.45}, "mean_basin_volumes_Å3": {"Mg": 18.7, "Zr": 24.1, "Cr": 16.3}}, "ground_state": {"method": "r²SCAN", "program": "our DFT code", "energy_above_hull_meV_per_atom": 76, "magnetic_order": "antiferromagnetic"}, "run_times": {"this_property": ["Our DFT code, r²SCAN single point with Bader charges (12 atoms, 392 k-points, spin-polarised): 29 s on 16 vCPUs (AMD EPYC)."]}}